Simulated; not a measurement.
{"formula": "Zr2Co3CuAl2", "space_group": "P3m1", "property": "magnetic ground state among collinear orders", "method": {"name": "r²SCAN", "program": "dft", "known_error": "On metals of V to Ni other than oxides and halides in our tests, it told rightly whether a magnet has a net moment or is an antiferromagnet in 82 of 96, made strong magnets' net moments 14% too large on average, and gave moments to 13 of 22 that have no magnetic order. Its competing phases and elements may have used any of our builds. Put on one zero, their energies agreed within 0.13 meV per atom in nine of ten, but about one magnetic run in fifty ended in another state."}, "notes": ["The moments are spins alone, and a site's is that within a sphere whose radius is about 0.4 of its atom's shortest bond.", "A label such as Zr2 counts that element's sites, in the structure's order.", "r²SCAN puts the magnetic metals Cr, Fe and Co too low in energy beside many of their compounds, so one that has been made can seem unstable, most of all where that element is among its competing phases.", "Plain r²SCAN's moments in the antiferromagnetic metals that we tested were about right where the measured ones are large, but 1 to 2 μB too high where those are about 2 μB or less. Plain r²SCAN also gives moments, small or large, to many metals that have no magnetic order."], "caution": "Some of these results are doubtful; see the notes after them.", "values": {"magnetic_order": "antiferromagnetic", "kind_of_order_is_decided_in_this_method": true, "net_moment_μB_per_formula_unit": 0.0, "site_moments_μB": {"Zr2": [0.06, -0.06], "Co1": [1.31, -1.31], "Co2": [1.39, -1.39], "Co3": [1.13, -1.13]}, "list_of_orders": [{"order": "the ground state's order (spins opposed in none of the Co1–Co2 pairs at 2.44 Å, 1/3 of the Co1–Co3 pairs at 2.84 Å, 1/3 of the Co2–Co3 pairs at 4.63 Å and 2/3 at 4.65 Å)", "energy_meV_per_magnetic_atom": -41}, {"order": "spins opposed in none of the Co1–Co2 pairs at 2.44 Å, 1/3 of the Co1–Co3 pairs at 2.84 Å, 1/3 of the Co2–Co3 pairs at 4.63 Å and 1/3 at 4.65 Å", "energy_meV_per_magnetic_atom": -36}, {"order": "spins opposed in none of the Co1–Co2 pairs at 2.44 Å, 2/3 of the Co1–Co3 pairs at 2.84 Å, 2/3 of the Co2–Co3 pairs at 4.63 Å and 1/3 at 4.65 Å", "energy_meV_per_magnetic_atom": -27}, {"order": "spins opposed in none of the Co1–Co2 pairs at 2.44 Å, all of the Co1–Co3 pairs at 2.84 Å, all of the Co2–Co3 pairs at 4.63 Å and all at 4.65 Å", "energy_meV_per_magnetic_atom": 0}, {"order": "spins opposed in all of the Co1–Co2 pairs at 2.44 Å, none of the Co1–Co3 pairs at 2.84 Å, all of the Co2–Co3 pairs at 4.63 Å and all at 4.65 Å", "energy_meV_per_magnetic_atom": 32}]}, "structure": {"cell": {"a": 4.166, "c": 7.932}, "sites": [["Zr", "1a", 0, 0, 0], ["Zr", "1b", "1/3", "2/3", 0.4834], ["Co", "1a", 0, 0, 0.341], ["Co", "1a", 0, 0, 0.6451], ["Co", "1b", "1/3", "2/3", 0.1486], ["Cu", "1b", "1/3", "2/3", 0.826], ["Al", "1c", "2/3", "1/3", 0.2358], ["Al", "1c", "2/3", "1/3", 0.7332]], "relaxed_in": "r²SCAN", "starting_structure": "a calculated one from the Open Quantum Materials Database"}, "ground_state": {"method": "r²SCAN", "program": "dft", "energy_above_hull_meV_per_atom": 114}, "notes_on_the_results": {"notes": ["By their coarse meshes of k-points, the list's energies can be several meV off.", "Spins are parallel out to 2.41 Å, and opposed in 1/3 of the Co1–Co3 pairs at 2.85 Å.", "This is the lowest state found from 17 collinear starts. The list's distances and energies, per Co, are from rougher runs with fewer k-points, on the structure relaxed from parallel spins. With the two compared states relaxed and with the full k-points, this state lies 45 meV per Co below the state that parallel spins led to. Some spins of a parallel start turned over by themselves, so there is no relaxed parallel state to compare with. The list leaves out further states, from −23 up.", "In its magnetic order, a distortion strains the crystal by up to 0.2%, which is averaged out in the structure that is given."]}}